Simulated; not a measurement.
{"step": "SiH3N(CH3)2* → SiH2N(CH3)2* + H*", "covered_by": "CH2CHCH2*, 3 in the cell, or 2.9 a nm²", "face": "δ-Ni₂Si(100)", "about": "Part of a network of reactions for the thermal atomic layer deposition of Ni2Si on itself. The slab was cut from the crystal at rev-vdW-DF2's lattice (a = 5.016, b = 3.715, c = 7.040 Å), and is 6.9 Å thick, with its lowest 44% of atoms held and Ni outermost. In rev-vdW-DF2 it had the lowest surface energy, by only 1 to 3%, of 57 endings of 9 low-index faces that aren't polar, each in its smallest cell, at chemical potentials midway between those of the film's equilibria with its two neighbouring solids. In rev-vdW-DF2's tests of this slab with Cl, CO and an adatom, a finer k-mesh than the energies' moved an energy of adsorption by up to 0.007 eV (0.5%), a wider cell (where the site was the same) by 0.009 eV (0.7%), and more held layers by 0.07 eV (5.0%), where the percentages are of those energies' mean size. The film is taken to be this form of the crystal, though it may grow in another, or be amorphous.", "method": "Plane-wave PAW DFT in our DFT code. rev-vdW-DF2 made the structures and vibrations, from starts that learned potentials proposed, and r²SCAN+rVV10, optB88-vdW and RPBE are single points on those structures. optB88-vdW is close kin to rev-vdW-DF2, so their agreement shows little. RPBE has no dispersion, so it binds large fragments too weakly, to the slab and to each other. A star marks what is adsorbed. Energies are electronic, with no zero-point energy unless they say so. PET-MAD ran with D3 dispersion. The slab is Ni48Si24, with its lowest 32 atoms held, in a cell of 1.05 nm² by 25 Å, with a dipole correction. Its k-mesh is 2×2 shifted for structures and 3×3 for energies, which are extrapolated from a Gaussian smearing of 0.2 eV. Each energy had a search for lower electronic states. rev-vdW-DF2's also tested for a magnet, and the other methods have spin only where it found one. In a bond or a structure the slab's atoms are marked (s) and the layer's (l), and z is from the slab's highest atom under the layer alone. Atoms count as bonded within 1.22 times the sum of their covalent radii plus 0.1 Å, and hollows of different stacking aren't told apart. Wavenumbers are with the slab held still, so by the reduced mass the stretch of a bond to one of its atoms is too low, by up to about half where that atom is much the lighter. The layer is held still too, so the stretch of a heavy atom's bond to one of its light atoms can be several times too low. The layer's copies are spectators, and whatever the equation names is added to them. Every structure has that same count, which stay whole on the slab but are arranged anew, and its energy is taken against the layer alone, as its own search arranged it, which needn't be the lowest way. What is added can squeeze the spectators into the rest of a small cell, which can cost more than on a wide face at this coverage. Only a metal atom that is added, bare or in a complex, may bond to spectators, and not if one of its ligands is their like. Any other bond to one counts as another species, and so as another step. Whether such a layer would form, or last at a process's temperature, isn't tested here. Each reactant and product is at its lowest found, in a cell of its own with the whole layer. But SiH3N(CH3)2* was sought by landing the free molecule, so a lower form may lie behind a barrier. A path may pass through such a form, and the values still count from the given one.", "the_layer_alone_in_rev-vdW-DF2": {"copies_by_their_bonds": {"C to 1 Ni (×3)": 3}}, "search": "The learned potential PET-MAD began 18 scans and 40 guesses with the bonds half made, tried tops in 96 further arrangements of the spectators, and refined the lowest. DFT tried 3 of its lowest paths, and a lower one may exist. Moves between sites, of the spectators too, are taken to be faster than the step.", "known_errors": ["Against 15 barriers of small molecules on Ru, Rh, Ir and NiAl, derived from measurements (three are those of functionals that match molecular beams, one of them RPBE), the mean absolute error was 0.41 eV (46% of the mean size) in rev-vdW-DF2, 0.50 (55%) in r²SCAN+rVV10, 0.35 (39%) in optB88-vdW and 0.16 (18%) in RPBE. On average rev-vdW-DF2 put the 7 from the gas 0.56 eV (77%) too low, the 5 splittings on the surface 0.29 eV (31%) too low and the 3 recombinations 0.28 eV (22%) too high. In rev-vdW-DF2, 29 differences between them of over 0.2 eV (0.87 on average) were 58% off, and 86% had the right sign. So rev-vdW-DF2 missed our pass mark (0.2 eV and 25%, with differences under 50% off and 85% right in sign). RPBE met it. Trends between faces are barely tested. No measured case had a halogen, a precursor or a large ligand, or was on Mo or a silicide.", "That check is of clean faces. Among spectators only two values were checked, water's binding among O on Ru and CO's barrier to burning among O on Rh (with 0.44 of a layer, against the measured 0.5), and the mean absolute error was 0.18 eV (20% of the mean size) in rev-vdW-DF2, 0.33 (37%) in r²SCAN+rVV10, 0.18 (21%) in optB88-vdW and 0.27 (30%) in RPBE. These are too few for a pass.", "A lower arrangement may exist. A fragment that is no step's reactant has seldom had such a start.", "Of 161 random states and tops on covered faces, a search twice as long from another seed found one lower by over 0.1 eV for 29 (18%), by 1.12 eV at most, and only a higher one for 25. It found one for 1 of the 2 that had none.", "In 14 random cases with no spin in the narrower cells, VASP's r²SCAN+rVV10 gave the saddles' heights over their two ends within 0.008 eV of this program's on average (1.0% of their mean size), and 0.04 eV at worst."], "outcome": "The top is a saddle that was converged on DFT's forces, with a negative curvature along its mode. DFT relaxations from its two sides gave the structures before and after it. Those could stop at 0.05 eV/Å, so either may be a shelf and no true minimum.", "top_above_the_reactants_eV": {"covered": {"rev-vdW-DF2": -0.07, "optB88-vdW": -0.02, "RPBE": 0.1}, "clean": {"rev-vdW-DF2": 0.16, "r²SCAN+rVV10": 0.13, "optB88-vdW": 0.18, "RPBE": 0.07}}, "top_above_the_free_molecule_eV": {"covered": {"rev-vdW-DF2": -1.42, "r²SCAN+rVV10": -1.77, "optB88-vdW": -1.34, "RPBE": 0.0, "range": "1.77 eV, 156% of their mean size (0.43 eV without RPBE)", "signs": "too near zero to tell"}, "clean": {"rev-vdW-DF2": -2.1, "r²SCAN+rVV10": -2.43, "optB88-vdW": -1.98, "RPBE": -1.07}}, "rise_of_the_top_from_the_clean_face_eV": {"rev-vdW-DF2": 0.68, "r²SCAN+rVV10": 0.66, "optB88-vdW": 0.64, "RPBE": 1.08, "range": "0.44 eV, 58% of their mean size (0.04 eV without RPBE)", "signs": "agree"}, "entrance": "PET-MAD pressed the molecule through the layer onto the slab and lifted it off in several ways, and DFT relaxed only the highest point of the lowest one or two, with the height of its centre held and springs that keep its bonds from stretching far, which can raise it. A point whose layer then moved by over 0.8 Å is passed over, so the easiest way in may be lower. It lay 4.3 Å from the slab, and at -0.34 eV against the free molecule in rev-vdW-DF2. So no clear barrier over the gas was seen, but the potential may hide one further in. The layer moved by up to 0.4 Å in that relaxation, so a point further in may lie higher.", "rates": {"about": "By transition-state theory, at kT/h over the highest in free energy of the top and the two sides, with no tunnelling, diffusion or count of equivalent paths. Where two fragments meet, a constant is per site, and is to be multiplied by both coverages. The adsorbate's atoms vibrate harmonically on a rigid slab, with imaginary modes and those under 50 cm⁻¹ raised to that, which understates the entropy of what is loosely bound. They leave out the layer's own vibrations and the entropy of its arrangements. The products apart have no energy here, so no rise to them is counted.", "°C": [200, 300, 400], "forward": {"rev-vdW-DF2_zero_point_change_to_the_top_eV": -0.05, "rev-vdW-DF2_prefactor_over_the_top_at_300_°C_per_s": "7.4e+12", "log10_rate_constant_per_s": {"rev-vdW-DF2": [13.0, 13.1, 13.1], "r²SCAN+rVV10": [13.0, 13.1, 13.1], "optB88-vdW": [13.0, 13.1, 13.1], "RPBE": [12.2, 12.4, 12.5], "range": [0.8, 0.7, 0.6], "range_without_RPBE": [0.0, 0.0, 0.0]}}, "from_the_gas": {"about": "Of an ideal gas that is trapped at every collision, and then either leaves or takes this step, on 15 sites a nm². It assumes a free way to where the path begins, which may be a ready hole in the layer, so the real chance may be orders of magnitude lower.", "collisions_per_site_and_s_at_10_Pa": [9300.0, 8500.0, 7800.0], "log10_chance_per_collision_if_the_way_in_is_free": {"rev-vdW-DF2": [0.0, 0.0, 0.0], "r²SCAN+rVV10": [0.0, 0.0, 0.0], "optB88-vdW": [0.0, 0.0, 0.0], "RPBE": [-5.2, -5.1, -5.1], "range": [5.2, 5.1, 5.1], "range_without_RPBE": [0.0, 0.0, 0.0]}}}, "in_rev-vdW-DF2": {"apart": {"SiH3N(CH3)2*": "Si to 2 Ni; H to 1 Ni (×2)", "H*": "H to 2 Ni"}, "along_the_path": {"before": {"eV_against_the_top_on_the_structures_mesh": -0.03, "parting_Si10–H12_Å": 1.77, "bonded": "Si to 2 Ni; H to 1 Ni (×2)"}, "top": {"eV_against_the_top_on_the_structures_mesh": 0.0, "parting_Si10–H12_Å": 2.18, "bonded": "Si to 2 Ni; H to 1 Ni (×2)"}, "after": {"eV_against_the_top_on_the_structures_mesh": 0.0, "parting_Si10–H12_Å": 2.25, "bonded": "Si to 2 Ni; H to 1 Ni; H to 1 Ni and 1 Si"}}, "at_the_top": {"bonds_to_the_slab_Å": {"Si10–Ni(s)": [2.24, 2.28], "H11–Ni(s)": [1.59], "H12–Ni(s)": [1.54]}, "own_bonds_Å": {"C1–N5": 1.45, "N5–C6": 1.46, "N5–Si10": 1.74, "Si10–H11": 1.73, "Si10–H13": 1.5}, "bader_charge_e": -0.09, "bader_charges_e": {"C1": 0.35, "N5": -1.43, "C6": 0.35, "Si10": 2.08}, "work_function_eV": {"the_layer_alone": 4.24, "with_it": 3.99}, "wavenumbers_cm-1": "129i 63 85 117 146 155 205 222 246 285 369 390 471 575 664 687 869 976 1044 1062 1083 1130 1177 1259 1398 1413 1423 1427 1446 1467 1555 1673 2098 2835 2859 2893 2920 2978 2994", "to_the_nearest_spectators_Å": ["N5–H(l) 2.43", "Si10–H(l) 2.79", "H12–H(l) 3.33"], "structure_Å": "C1 0.00 0.00 2.65; H2 0.29 0.96 3.13; H3 0.59 -0.80 3.15; H4 0.31 0.03 1.59; N5 -1.42 -0.27 2.75; C6 -1.87 -0.48 4.11; H7 -2.95 -0.69 4.14; H8 -1.36 -1.35 4.56; H9 -1.68 0.40 4.76; Si10 -2.56 0.42 1.63; H11 -3.77 -0.80 1.56; H12 -1.20 1.90 0.77; H13 -3.32 1.41 2.46; Ni(s) -1.89 1.15 -0.38; Ni(s) -3.64 -0.71 -0.03; H(l) -0.46 -2.48 2.44; H(l) -5.28 0.69 2.18; H(l) 0.40 4.31 2.44"}}, "notes": ["Where a top lies below the reactants or the products, the barrier is only the rise to the higher of those."], "doubts": ["Some of these results are doubtful; see the notes after them."], "notes_on_the_results": {"doubts": ["On PET-MAD 9 of 56 starts of SiH3N(CH3)2* broke up, so it may split where it reaches the slab, as most of those starts put it in a ready hole in the layer. Its state is only the lowest that stayed whole.", "In rev-vdW-DF2 1 of 5 starts of SiH3N(CH3)2* on the clean face didn't stay as they were. The lowest of those became SiH2N(CH3)2* + H*, 0.04 eV below the given state, which may be short-lived.", "On PET-MAD 17 of 112 starts of SiH3N(CH3)2* on the clean face broke up, so it may split as it lands. Its state is only the lowest that stayed whole."]}, "run_times": ["a search for a fragment's layers with the learned potential PET-MAD (152 atoms): 7,235 s on 16 vCPUs (AMD EPYC).", "anneals by molecular dynamics, and relaxations with a learned potential, and not DFT (96 atoms): 108 s on one shared H100.", "relaxations with a learned potential, and not DFT (96 atoms): 2 s on one shared H100.", "rev-vdW-DF2 relaxation of a slab in our DFT code, 5 runs (96 atoms): 134 to 288 s each on 16 vCPUs (AMD EPYC, Intel Xeon).", "rev-vdW-DF2 single point on a slab in our DFT code, with a search for lower electronic states, 3 runs (96 to 109 atoms): 38 to 431 s each on 16 vCPUs (AMD EPYC).", "a search for a fragment's poses with the learned potential PET-MAD (85 atoms): 817 s on 16 vCPUs (AMD EPYC).", "a search for a step's saddles with the learned potential PET-MAD, 2 runs (85 to 109 atoms): 902 to 2,252 s each on 16 vCPUs (AMD EPYC, Intel Xeon).", "a search for a fragment's poses among spectators with the learned potential PET-MAD (109 atoms): 1,320 s on 16 vCPUs (Intel Xeon).", "rev-vdW-DF2 search for a saddle and its ends in our DFT code, with the learned potential PET-MAD choosing the steps (109 atoms): 435 s on 16 vCPUs (AMD EPYC).", "r²SCAN+rVV10 single point on a slab in our DFT code, with a search for lower electronic states, 2 runs (96 to 109 atoms): 142 to 183 s each on 16 vCPUs (AMD EPYC).", "optB88-vdW single point on a slab in our DFT code, with a search for lower electronic states, 2 runs (96 to 109 atoms): 49 to 65 s each on 16 vCPUs (AMD EPYC).", "RPBE single point on a slab in our DFT code, with a search for lower electronic states, 2 runs (96 to 109 atoms): 45 to 63 s each on 16 vCPUs (AMD EPYC).", "rev-vdW-DF2 force constants of an adsorbate by finite differences in our DFT code, 3 runs (109 atoms): 451 to 1,153 s each on 16 vCPUs (AMD EPYC, Intel Xeon)."]}